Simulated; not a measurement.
{"film": "amorphous In–Ga–Zn oxide (In:Ga:Zn = 1:3:2)", "defect": "an oxygen vacancy", "method": "Plane-wave PAW DFT in VASP 6.6.1, with the potentials In_d, Ga_d_GW, Zn, O and H, at 450 eV, in a periodic amorphous cell of about 72 metal atoms, made self-consistent at the one k-point (¼, ¼, ¼). Each run begins with a rough one in PBEsol, which in a charged cell gives a BRMIX warning, as it starts from neutral atoms. Every run is a single point at a structure that r²SCAN relaxed in our DFT code, in a cell that a learned potential had quenched. A defect's structure is a minimum from a search about one site. It needn't be the lowest there, nor its charge the stable one. The cell has one defect for about 100 O, and a uniform background cancels any charge. Its O are matched to the perfect film's by the least movement, which also names any vacant site, and a distance from the defect is from the nearest of that site and its H. r²SCAN and LAK are meta-GGAs, and HSE06 is a screened hybrid. A quadrupole coupling, as NMR sees it, is C_Q = eQV_zz/h, where V_zz is the largest principal value in size of the electric field gradient at the nucleus, with the atoms at rest and no spin. η is that tensor's asymmetry, from 0 to 1, and near 1 the sign of C_Q means little. Q is 2.85783 for ²H, −25.58 for ¹⁷O, 772 for ¹¹⁵In, 107 for ⁷¹Ga and 122 for ⁶⁷Zn, in mb (Pyykkö, Mol. Phys. 116, 1328, 2018), the last good to 8%. The cores are frozen, so their polarisation is left out. The atoms described are any H, any hydroxyl's O, the nearest metal to any H on metal and, where electrons are trapped, the nearby metal or pair of metals whose spheres gain most s electrons in r²SCAN. Beside an H, those must also match the metals that hold the electrons in our DFT code. If that leaves no O or no metal, the most changed one is added, which is that within 4 Å whose 1s level the defect moves most, up or down. In, Ga and Zn count as bonded to O within 2.65, 2.35 and 2.5 Å, and to H within 2.45, 2.2 and 2.25, and H to O within 1.3.", "film's_making": "The film is modelled by 8 cubic, periodic and stoichiometric cells of 168 atoms, with no surface and no hydrogen of their own. A learned potential cooled each from a melt, at 10 K/ps from 1,900 to 700 K, at no pressure. r²SCAN relaxed the cells to zero pressure, though a cube keeps a shear stress of about 1 GPa, and aged them: it put a vacancy (neutral, and +2) or a proton at each O, or a hydride beside each metal atom, relaxed, undid that and relaxed again, and kept any form that was over 0.04 eV lower with no O–O or metal–metal bond. A wider search can still find lower ones. A sputtered or ALD film isn't made so, and its structure may differ.", "known_errors": "Against PySCF's r²SCAN with all electrons in 11 small molecules, the gradients at In, Ga and Zn were on average 10 to 12% too small with the usual potentials, and 2 to 4% with semicore ones, which free the next s and p shells. With either they were about 4% too small at O, and 3% too large at H. In four cells of amorphous InGaZnO₄, semicore potentials raised In's by 10%, Ga's by 9% and Zn's by 4%. No value here is corrected for that. In five defects' cells with the usual potentials, a cutoff of 600 eV or four k-points moved an element's in r²SCAN by under 1% on average. No larger cell was tried, and no second code has repeated a film.", "lab_check": "Against seven measured couplings of Zn, Ga and O in crystalline oxides and hydroxides, r²SCAN's median miss was 20%, which misses our bar of 15%, LAK's 20% and HSE06's 18%. r²SCAN's were 20 to 26% too small at three Ga, 43% at the one Zn, and up to 17% too large at three O. With semicore potentials, which we tried afterwards, its median miss was 18%. We found none at In or H, or in a film.", "series": "Quadrupole couplings: oxygen vacancies in amorphous In–Ga–Zn oxide (In:Ga:Zn = 1:3:2)", "cell": {"name": "cell 3, site 119", "atoms_with_no_defect": "In12 Ga36 Zn24 O96", "side_Å": 12.78, "film's_density_g/cm³": 5.48}, "charge": "+2", "metals_about_the_vacant_site_in_the_perfect_film": "InGaZn", "atoms_within_4_Å_of_the_defect_or_described_below,_by_their_numbers_in_this_cell,_xyz_in_Å": "the vacant site: 0.00 0.00 0.00; O 107: -2.24 -0.14 -0.34; Zn 69: -1.05 -0.97 -1.92; In 7: -1.76 1.68 0.70; Ga 46: 2.23 -1.21 1.15; O 113: 1.17 -2.66 0.64; O 142: 1.22 -0.74 2.69; O 145: -0.20 2.99 0.55; O 132: -1.02 1.28 2.60; Zn 66: -0.69 -0.65 2.95; O 127: 2.05 1.51 -1.84; O 162: 0.65 -1.08 -2.90; O 150: 2.89 -1.20 -0.68; Zn 57: 0.81 2.93 -1.16; O 137: 3.05 0.60 1.09; Ga 14: -2.75 -1.77 0.48; O 134: -1.79 0.61 -2.80; O 136: -1.67 -2.83 -0.87; Ga 44: 3.24 0.64 -0.81; O 146: -1.91 -1.92 2.10; Zn 52: 1.36 0.71 -3.48; O 165: -2.64 2.49 -1.25; Zn 56: 2.26 -2.04 -2.36; Ga 38: -3.36 0.80 -1.73", "nuclei": [{"nucleus": "¹⁷O of atom 137", "is": "the most changed O within 4 Å", "neighbours_(and_how_many_O_each_metal_has)": "Ga at 1.88 Å (4 O), Ga at 1.90 Å (4 O), Ga at 1.99 Å (5 O)", "from_the_defect_Å": 3.3, "in_the_perfect_film": "Ga at 1.83 Å (4 O), Ga at 1.84 Å (4 O)", "moved_from_there_Å": 0.46, "in_the_perfect_film_in_r²SCAN": {"C_Q_MHz": 4.41, "η": 0.77}, "C_Q_MHz": {"r²SCAN": 4.43, "LAK": 4.21, "HSE06": 4.5}, "η": {"r²SCAN": 0.26, "LAK": 0.28, "HSE06": 0.27}}, {"nucleus": "⁶⁷Zn of atom 57", "is": "the most changed metal within 4 Å", "neighbours": "O at 1.92, 1.95, 1.98 and 2.01 Å; nearest metal Ga at 3.01 Å", "from_the_defect_Å": 3.26, "in_the_perfect_film": "O at 1.94, 1.96, 2.01 and 2.05 Å; nearest metal Ga at 3.01 Å", "moved_from_there_Å": 0.23, "in_the_perfect_film_in_r²SCAN": {"C_Q_MHz": 13.8, "η": 0.15}, "C_Q_MHz": {"r²SCAN": 16.4, "LAK": 16.9, "HSE06": 16.9}, "η": {"r²SCAN": 0.85, "LAK": 0.83, "HSE06": 0.88}}], "other_atoms_within_4_Å": {"columns": "the atom (and its neighbours), its distance from the defect in Å, C_Q in MHz in the perfect film in r²SCAN, the same here in r²SCAN, LAK and HSE06, and η here in r²SCAN", "rows": ["O 107 (InGa2Zn, was InGa2) 2.27 5.20 -2.62 -2.44 -2.80 0.78", "Zn 69 (5 O, was 3 O) 2.40 51.8 21.6 22.2 22.0 0.32", "In 7 (5 O, was 6 O) 2.53 -177 137 133 145 0.99", "Ga 46 (5 O, was 4 O) 2.78 18.6 33.3 33.6 34.4 0.07", "O 113 (In2Ga) 2.98 5.39 -5.75 -5.41 -5.98 0.95", "O 142 (InGaZn2) 3.05 -2.36 -1.99 -1.86 -2.07 0.81", "O 145 (InGaZn) 3.05 4.45 5.01 4.52 5.30 0.66", "O 132 (InGaZn, was InGa2Zn) 3.07 -2.63 -3.67 -3.57 -3.82 0.69", "Zn 66 (5 O) 3.10 18.9 23.7 24.2 24.0 0.51", "O 127 (GaZn2) 3.14 4.56 -4.27 -4.01 -4.46 1.00", "O 162 (GaZn3) 3.16 3.00 2.76 2.69 2.86 0.55", "O 150 (Ga2Zn2) 3.20 -2.43 2.07 1.98 2.11 0.54", "Ga 14 (5 O, was 4 O) 3.31 17.7 18.6 19.0 19.3 0.51", "O 134 (Ga2Zn) 3.38 4.34 3.99 3.76 4.11 0.53", "O 136 (InGa2Zn, was In2Ga2) 3.39 3.89 2.88 2.75 2.99 0.43", "Ga 44 (4 O) 3.40 18.8 23.1 23.2 24.1 0.96", "O 146 (GaZn3, was GaZn2) 3.43 -3.58 -2.66 -2.46 -2.85 0.49", "Zn 52 (4 O) 3.80 -14.1 -16.9 -17.1 -17.6 0.27", "O 165 (In2GaZn) 3.84 -2.26 2.59 2.47 2.71 0.89", "Zn 56 (4 O) 3.85 19.4 -23.3 -23.6 -24.3 0.90", "Ga 38 (5 O) 3.86 -24.6 30.1 30.3 31.2 0.64"]}, "run_times": ["r²SCAN ground state, with core levels and field gradients, in VASP, 2 runs (167 to 168 atoms): 596 to 757 s each on 16 vCPUs (AMD EPYC, Intel Xeon).", "LAK ground state, with core levels and field gradients, in VASP (167 atoms): 781 s on 16 vCPUs (AMD EPYC).", "HSE06 ground state, with core levels and field gradients, in VASP (167 atoms): 3,826 s on 16 vCPUs (AMD EPYC)."]}